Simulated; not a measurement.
{"material": "I4/mmm MoSi₂(001) on I4₁/amd YSi₂(001)", "family": "joints between two conductors", "design": {"substrate": "YSi2", "film": "MoSi2", "fit": 1}, "method": "One abrupt interface between two stoichiometric slabs in vacuum, at 0 K, with the film strained to the substrate. Indices are on the axes of each space group's standard setting. Each crystal was relaxed beforehand in r²SCAN+rVV10 in VASP. The learned potential PET-MAD ranked its faces and endings, and with D3 chose the arrangement, and but for magnetic metals and some other magnets set the film's thinning and inner displacements and each slab's far face, which DFT holds as they are. r²SCAN+rVV10 in our DFT code (PAW, 480 eV, dipole correction) relaxed up to 6 Å on each side of the interface, and the same atoms of each slab alone, for up to three pairs of endings. The values are those of the pair with the highest work of separation less the cost of its two cuts, which is the potential's less what the bare slabs gain in DFT.", "check_against_measurements": {"summary": "The works were compared with published values for 30 pairs. The 6 pairs of solid elements, whose values rest on estimated surface energies, were 0.27 J/m² off (root mean square), but the 24 of a metal on a carbide, nitride or boride, mostly measured as liquid drops and then raised by 28% (the median by which the solid metals' calculated surface energies exceed their liquids' measured surface tensions), were 1.3 J/m² too high on average, and their differences hardly beat predicting none (1.15 against 1.26 J/m²). The work functions of 41 faces, nearly all of elements, were 0.31 eV off, and 0.11 eV too low on average. Works between other compounds, and the distance, are unchecked. About a fifth of the library was added after this comparison: most of its magnets, ordered alloys and semimetals, every crystal of over 24 atoms, and those with Pr, Nd or a noble gas.", "properties": {"work of separation": {"bar": "missed, with an error in a change of 1.18 J/m², against a bar of 0.45 and 1.44 for predicting no change", "least_change_taken_as_resolved": "1.45 J/m²"}, "contact potential": {"bar": "missed, with an error in a change of 0.41 eV, against a bar of 0.30 and 0.82 for predicting no change", "least_change_taken_as_resolved": "0.45 eV"}}}, "warnings": ["Nothing tests whether the two crystals would react, or whether this interface could be grown. Other faces, endings or oxygen contents can give very different values."], "substrate": {"formula": "YSi2", "space_group": "I4_1/amd", "lattice_lengths_A": [3.953, 3.953, 14.593], "face": "(001)", "cells_in_the_ending": 1, "outer_planes_before_relaxing": "Si, Y at 1.2 Å, Si at 2.4 Å", "bare_work_function_eV": 4.53}, "film": {"formula": "MoSi2", "space_group": "I4/mmm", "lattice_lengths_A": [3.198, 3.198, 7.817], "face": "(001)", "cells_in_the_ending": 1, "outer_planes_before_relaxing": "Si, Mo at 1.3 Å, Si at 2.6 Å", "note": "The lattice lengths are the unstrained crystal's, and the bare levels the strained film's.", "bare_work_function_eV": 4.64}, "fit": "8 cells of MoSi₂(001) on 5 of YSi₂(001), with [1-10] along [2-10], in 78.1 Å² and 132 atoms; the film is strained by −2.3% and −2.3% in the plane and +1.2% along its normal", "values": {"work_of_separation_J_per_m2": 2.4, "shortest_distance_across_A": 2.24, "contact_potential_eV": 0.11}, "standard_errors": {}, "definitions": {"work_of_separation_J_per_m2": "The energy to part the interface into two relaxed slabs, with the film still strained.", "shortest_distance_across_A": "The shortest distance between an atom of the substrate and one of the film.", "contact_potential_eV": "The film's work function less the substrate's, on the bare faces that join."}, "search": ["the learned potential PET-MAD, with D3's dispersion, relaxed 32 placings, and has a work of separation of 2.14 J/m² for this one", "YSi₂ ends, before relaxing and in one cell of its face, in Si, Y at 1.2 Å, Si at 2.4 Å", "MoSi₂ ends, before relaxing and in one cell of its face, in Si, Mo at 1.3 Å, Si at 2.6 Å"], "other_endings": [], "bonding": "shortest distance across 2.24 Å (Si–Si, the film's atom first); contacts within 1.17 times their covalent radii and 0.7 Å of both atoms' shortest: Si–Si 15.4 per nm² at 2.24–2.59 Å, Mo–Si 6.4 per nm² at 2.71–2.91 Å, Si–Y 2.6 per nm² at 3.06 Å, Mo–Y 1.3 per nm² at 3.99 Å", "structure": {"cell_A": [[3.953, 7.905, 0.0], [-7.905, 3.953, 0.0], [0.0, 0.0, 38.4]], "symbols": "Si Y Si Si Y Si Si Y Si Si Y Si Si Y Si Si Y Si Si Y Si Si Y Si Si Y Si Si Y Si Si Y Si Si Y Si Si Y Si Si Y Si Si Y Si Si Y Si Si Y Si Si Y Si Si Y Si Si Y Si Si Mo Si Si Mo Si Si Mo Si Si Mo Si Si Mo Si Si Mo Si Si Mo Si Si Mo Si Si Mo Si Si Mo Si Si Mo Si Si Mo Si Si Mo Si Si Mo Si Si Mo Si Si Mo Si Si Mo Si Si Mo Si Si Mo Si Si Mo Si Si Mo Si Si Mo Si Si Mo Si Si Mo Si", "substrate_atoms": 60, "positions_from_the_learned_potential_A": [[-1.97, 3.95, 6.69], [-3.95, 5.93, 7.78], [-1.97, 3.95, 8.97], [-1.97, 5.93, 10.22], [-3.95, 3.95, 11.42], [-1.98, 5.93, 12.53], [-3.95, 5.93, 13.78], [-1.98, 3.96, 14.9], [-3.92, 5.91, 16.13], [-3.84, 3.91, 17.44], [-1.92, 6.0, 18.38], [-0.49, 8.05, 19.89], [-1.97, 7.9, 6.69], [-3.95, 9.88, 7.78], [-1.97, 7.9, 8.97], [-1.97, 9.88, 10.22], [-3.95, 7.9, 11.42], [-1.98, 9.88, 12.53], [-3.95, 9.88, 13.78], [-1.98, 7.92, 14.97], [-3.98, 9.9, 16.13], [-3.95, 7.9, 17.44], [-2.02, 9.95, 18.36], [-3.83, 4.46, 19.91], [-5.93, 3.95, 6.69], [0.0, 1.97, 7.78], [-5.93, 3.95, 8.97], [-5.93, 5.93, 10.22], [-3.95, 11.86, 11.42], [-5.93, 5.93, 12.53], [0.0, 1.98, 13.78], [-5.93, 3.95, 14.95], [-0.07, 1.97, 16.12], [3.86, 7.94, 17.44], [-5.88, 5.84, 18.35], [-3.94, 7.9, 19.92], [-5.93, 7.9, 6.69], [0.0, 5.93, 7.78], [-5.93, 7.9, 8.97], [1.98, 5.93, 10.22], [-0.0, 3.95, 11.42], [1.98, 5.93, 12.53], [0.0, 5.93, 13.78], [-5.93, 7.89, 14.97], [0.0, 5.93, 16.12], [-0.06, 3.91, 17.43], [1.93, 5.85, 18.38], [-4.07, 11.34, 19.91], [1.98, 7.9, 6.69], [0.0, 9.88, 7.78], [1.98, 7.9, 8.97], [-1.97, 1.97, 10.22], [-0.0, 7.9, 11.42], [-1.98, 1.98, 12.53], [-3.95, 1.98, 13.78], [1.98, 7.9, 14.9], [-3.88, 1.97, 16.12], [0.07, 7.94, 17.43], [-1.97, 1.96, 18.95], [0.52, 3.78, 19.89], [-1.96, 6.91, 31.71], [-3.94, 7.9, 30.42], [-1.96, 6.91, 29.17], [0.01, 5.93, 27.86], [-1.97, 6.91, 26.57], [-3.94, 7.9, 25.27], [-1.98, 6.89, 23.95], [-3.94, 7.9, 22.63], [-2.03, 6.84, 21.33], [-3.94, 2.96, 31.71], [-5.91, 3.95, 30.42], [-3.94, 2.96, 29.17], [-1.97, 1.97, 27.86], [-3.94, 2.96, 26.57], [-5.92, 3.95, 25.27], [-3.96, 2.95, 23.97], [-5.92, 3.95, 22.72], [-3.93, 2.75, 21.39], [-0.97, 3.95, 31.71], [-2.95, 4.94, 30.42], [-0.97, 3.95, 29.17], [1.0, 2.96, 27.86], [-0.98, 3.95, 26.57], [-2.97, 4.94, 25.28], [-0.99, 3.97, 23.97], [-3.01, 4.93, 22.68], [-1.17, 3.95, 21.39], [1.99, 4.94, 31.71], [0.01, 5.93, 30.42], [1.99, 4.94, 29.17], [-3.94, 7.9, 27.86], [1.99, 4.94, 26.57], [0.01, 5.93, 25.27], [2.0, 4.96, 23.95], [0.01, 5.93, 22.72], [2.04, 5.01, 21.33], [1.0, 7.9, 31.71], [-0.97, 8.89, 30.42], [1.0, 7.9, 29.17], [2.97, 6.91, 27.86], [1.0, 7.9, 26.57], [-0.98, 8.88, 25.27], [1.01, 7.88, 23.97], [-0.97, 8.83, 22.68], [1.2, 7.9, 21.39], [0.02, 0.98, 31.71], [-1.96, 1.97, 30.42], [0.01, 0.99, 29.17], [-5.92, 3.95, 27.86], [0.01, 0.99, 26.57], [-1.97, 1.97, 25.27], [0.03, 0.99, 23.97], [-1.96, 1.97, 22.68], [0.0, 1.19, 21.39], [-4.92, 5.93, 31.71], [1.0, 2.96, 30.42], [-4.93, 5.93, 29.17], [-2.96, 4.94, 27.86], [-4.93, 5.93, 26.57], [1.0, 2.97, 25.27], [-4.95, 5.93, 23.95], [0.99, 3.02, 22.69], [-5.02, 6.0, 21.32], [-2.95, 9.88, 31.71], [2.98, 6.92, 30.42], [-2.95, 9.88, 29.17], [-0.98, 8.89, 27.86], [-2.95, 9.88, 26.57], [2.99, 6.91, 25.27], [-2.93, 9.87, 23.95], [3.03, 6.92, 22.68], [-2.87, 9.8, 21.32]], "relaxed_positions_A": [[-1.97, 3.95, 6.69], [-3.95, 5.93, 7.78], [-1.97, 3.95, 8.97], [-1.97, 5.93, 10.22], [-3.95, 3.95, 11.42], [-1.98, 5.93, 12.53], [-3.95, 5.93, 13.78], [-1.98, 3.96, 14.92], [-3.92, 5.92, 16.17], [-3.89, 3.92, 17.47], [-1.92, 5.95, 18.43], [-0.52, 8.01, 19.91], [-1.97, 7.9, 6.69], [-3.95, 9.88, 7.78], [-1.97, 7.9, 8.97], [-1.97, 9.88, 10.22], [-3.95, 7.9, 11.42], [-1.98, 9.88, 12.53], [-3.95, 9.88, 13.78], [-1.98, 7.92, 14.95], [-3.98, 9.89, 16.17], [-3.95, 7.9, 17.45], [-2.0, 9.95, 18.35], [-3.91, 4.47, 19.96], [-5.93, 3.95, 6.69], [0.0, 1.97, 7.78], [-5.93, 3.95, 8.97], [-5.93, 5.93, 10.22], [-3.95, 11.86, 11.42], [-5.93, 5.93, 12.53], [0.0, 1.98, 13.78], [-5.93, 3.95, 14.96], [-0.05, 1.96, 16.13], [3.89, 7.93, 17.47], [-5.9, 5.85, 18.35], [-3.94, 7.9, 19.93], [-5.93, 7.9, 6.69], [0.0, 5.93, 7.78], [-5.93, 7.9, 8.97], [1.98, 5.93, 10.22], [0.0, 3.95, 11.42], [1.98, 5.93, 12.53], [0.0, 5.93, 13.78], [-5.93, 7.89, 14.95], [0.0, 5.93, 16.15], [-0.04, 3.92, 17.44], [1.92, 5.9, 18.43], [-3.99, 11.33, 19.96], [1.98, 7.9, 6.69], [0.0, 9.88, 7.78], [1.98, 7.9, 8.97], [-1.97, 1.97, 10.22], [0.0, 7.9, 11.42], [-1.98, 1.98, 12.53], [-3.95, 1.98, 13.78], [1.98, 7.9, 14.92], [-3.9, 1.99, 16.13], [0.05, 7.94, 17.43], [-1.97, 1.97, 18.69], [0.53, 3.83, 19.91], [-1.96, 6.91, 31.74], [-3.94, 7.9, 30.45], [-1.96, 6.91, 29.2], [0.01, 5.92, 27.88], [-1.97, 6.91, 26.59], [-3.94, 7.9, 25.29], [-1.98, 6.87, 23.96], [-3.94, 7.9, 22.64], [-2.05, 6.86, 21.35], [-3.94, 2.96, 31.74], [-5.92, 3.95, 30.45], [-3.94, 2.96, 29.2], [-1.97, 1.97, 27.88], [-3.94, 2.96, 26.59], [-5.92, 3.95, 25.28], [-3.97, 2.95, 23.95], [-5.92, 3.95, 22.68], [-3.91, 2.73, 21.37], [-0.97, 3.95, 31.74], [-2.95, 4.94, 30.45], [-0.98, 3.95, 29.2], [1.0, 2.96, 27.88], [-0.98, 3.95, 26.59], [-2.97, 4.93, 25.29], [-0.99, 3.98, 23.96], [-3.01, 4.93, 22.64], [-1.18, 3.92, 21.38], [1.99, 4.94, 31.74], [0.01, 5.93, 30.45], [1.99, 4.94, 29.2], [-3.94, 7.9, 27.88], [1.98, 4.94, 26.59], [0.01, 5.93, 25.28], [1.99, 4.98, 23.96], [0.01, 5.93, 22.71], [2.06, 5.0, 21.35], [1.0, 7.9, 31.74], [-0.98, 8.89, 30.45], [1.0, 7.9, 29.2], [2.97, 6.91, 27.88], [1.0, 7.9, 26.59], [-0.97, 8.88, 25.29], [1.01, 7.87, 23.96], [-0.97, 8.83, 22.66], [1.19, 7.93, 21.38], [0.01, 0.98, 31.74], [-1.96, 1.97, 30.45], [0.01, 0.98, 29.2], [-5.92, 3.95, 27.88], [0.01, 0.98, 26.59], [-1.97, 1.97, 25.29], [0.04, 0.99, 23.95], [-1.97, 1.97, 22.68], [-0.03, 1.22, 21.37], [-4.93, 5.93, 31.74], [1.0, 2.96, 30.45], [-4.93, 5.93, 29.2], [-2.96, 4.94, 27.88], [-4.93, 5.93, 26.59], [0.99, 2.97, 25.29], [-4.96, 5.93, 23.95], [0.99, 3.02, 22.66], [-5.02, 6.04, 21.34], [-2.95, 9.88, 31.74], [2.98, 6.91, 30.45], [-2.95, 9.88, 29.2], [-0.98, 8.89, 27.88], [-2.96, 9.88, 26.59], [2.99, 6.92, 25.29], [-2.92, 9.88, 23.95], [3.02, 6.92, 22.64], [-2.87, 9.76, 21.34]], "largest_force_eV_per_A": 0.045}, "run_times": ["structure search with the learned potential PET-MAD and D3 (132 atoms): 203 s on 16 vCPUs (AMD EPYC).", "r²SCAN+rVV10 relaxation of a slab in our DFT code, 3 runs (60 to 132 atoms): 30 to 135 s each on 16 vCPUs (AMD EPYC, Intel Xeon).", "r²SCAN+rVV10 single point of a slab in our DFT code, 3 runs (60 to 132 atoms): 35 to 135 s each on 16 vCPUs (AMD EPYC, Intel Xeon)."]}